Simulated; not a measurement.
{"material": "amorphous C₇₈H₂₂ at 2.362 g/cm³", "family": "covalent amorphous films", "design": {"base": "C", "second": "H", "second_percent": 22, "third": null, "third_percent": 0, "fourth": null, "fourth_percent": 0, "packing": 79}, "nominal_atomic_percent": {"C": 78.0, "H": 22.0}, "method": "One cell of this glass, which learned potentials quenched from the melt and DFT then relaxed. One cell's values scatter about the glass's. Springs hindered gas molecules from forming while it was hot, and where there is Si they also hinder any O from bonding to C or H. The density is an input. So fast a quench leaves far more dangling bonds than a real film has, and the composition may really crystallise or unmix. VASP then calculated the cells in r²SCAN+rVV10 at one k-point, without spin. A cell counts as relaxed if no force is over 0.15 eV/Å. A learned potential proposes how the ions follow a strain or a field, and directions in which it slides are pinned. That can leave one cell's modulus a fifth too high. The moduli are Voigt's averages, an upper bound. Neighbours are counted within 0.4 Å of the sum of their covalent radii but not across four-membered rings, and their means are over the atoms other than hydrogen. The mean bond length averages each kind of bond's median, and leaves out bonds to hydrogen. The formation energy is from the elements' crystals and molecules, whose runs had their own cutoff and k-meshes, with no correction. The electrons' responses are plain r²SCAN's. The spectrum is of independent electrons on a finer mesh, with the empty bands raised by HSE06's shift. The index is at 633 nm, from ε∞ in a finite field, with that spectrum's dispersion. A defect's absorption can pull a cell's index below √ε∞.", "check_against_measurements": {"summary": "Against measurements on deposited films, at their measured densities, this method's mean error, and its root-mean-square error in a change, were: Young's modulus 15% high and 31% (9 cases, and 4 with no value); index 31% high and 76% (10 cases, and 7 with no value); dielectric constant κ 4% low and 23% (13 cases, and 1 with no value). Over amorphous materials of all sorts, they were 1% high and 2% for 50 bond lengths, and 1% high and 13% for 53 coordination numbers. The index did no better than predicting no change. No formation energy or thermal conductivity was compared.", "properties": {"Young's modulus": {"bar": "missed, with an error in a change of 31%, against a bar of 22% and 143% for predicting no change", "least_change_taken_as_resolved": "37%"}, "dielectric constant κ": {"bar": "missed, with an error in a change of 23%, against a bar of 15% and 40% for predicting no change", "least_change_taken_as_resolved": "27%"}, "mean bond length": {"bar": "missed, with an error in a change of 2.7% among films, against a bar of 2% and 22% for predicting no change", "least_change_taken_as_resolved": "4%"}, "mean coordination number": {"bar": "missed, with an error in a change of 13% (15% among films), against a bar of 10% and 69% for predicting no change", "least_change_taken_as_resolved": "17%"}}, "failed": {"refractive index": "an error in a change of 76%, against a bar of 3.5% and 18% for predicting no change"}}, "atoms_in_the_cell": {"C": 92, "H": 26}, "density_g_per_cm3": 2.362, "youngs_modulus_gpa": 341.023, "mean_coordination": 3.457, "mean_bond_length_angstrom": 1.494, "formation_energy_ev_per_atom": 0.394, "pressure_gpa": 1.866, "bulk_modulus_gpa": 200.2, "shear_modulus_gpa": 140.212, "hse06_gap_between_levels_at_gamma_ev": 0.436, "failures": ["It gave no response to a field. Its Born charges missed their sum rule by over 0.1 e an atom, as a stalled run's can, and it is left out."], "structure_from_the_learned_potential": {"cubic_cell_side_angstrom": 9.265, "positions_angstrom": {"C": [[1.218, 8.107, 0.756], [8.659, 3.772, 7.796], [0.962, 4.012, 2.759], [0.404, 8.729, 8.884], [3.879, 5.162, 5.51], [7.018, 2.164, 6.568], [2.326, 6.699, 4.448], [1.415, 1.212, 1.633], [5.63, 6.364, 1.329], [8.0, 5.236, 4.27], [4.804, 8.293, 0.065], [6.656, 3.532, 0.207], [5.866, 6.312, 3.935], [4.854, 7.359, 3.759], [3.967, 2.738, 4.78], [8.43, 2.9, 6.55], [4.247, 0.937, 7.866], [2.167, 0.915, 5.793], [0.727, 5.018, 5.772], [6.683, 1.94, 2.129], [3.797, 3.692, 6.064], [7.202, 3.456, 5.877], [3.201, 7.722, 6.496], [3.688, 1.253, 5.218], [4.638, 8.32, 6.209], [7.721, 7.625, 3.131], [3.022, 4.211, 8.843], [8.297, 8.545, 6.885], [8.217, 6.697, 8.686], [2.122, 1.857, 7.027], [7.227, 4.234, 8.212], [0.145, 0.525, 4.27], [5.331, 7.664, 1.295], [1.791, 3.846, 3.895], [5.392, 4.975, 3.628], [3.96, 5.054, 3.982], [1.699, 8.033, 4.636], [2.203, 8.651, 5.777], [7.222, 5.861, 8.033], [6.238, 6.458, 7.228], [4.722, 0.662, 6.481], [5.96, 7.775, 6.75], [6.861, 8.866, 6.705], [3.52, 6.436, 3.532], [1.392, 4.469, 1.424], [3.088, 8.783, 2.071], [0.64, 5.187, 0.34], [3.045, 1.449, 8.097], [6.098, 3.728, 3.833], [8.985, 5.692, 5.113], [0.893, 1.319, 5.098], [1.948, 9.194, 1.503], [6.319, 3.595, 7.071], [4.849, 3.656, 7.207], [0.244, 1.576, 1.029], [5.643, 2.739, 2.705], [2.652, 4.136, 1.001], [8.817, 6.206, 0.746], [4.233, 0.168, 2.735], [5.071, 0.495, 9.037], [0.265, 7.309, 1.586], [1.271, 3.696, 5.35], [6.846, 8.679, 2.911], [0.635, 8.536, 3.831], [8.739, 2.654, 1.469], [6.108, 5.728, 2.542], [8.683, 7.866, 8.168], [1.663, 5.652, 6.724], [4.368, 3.894, 8.522], [7.337, 2.683, 1.112], [7.43, 3.819, 4.438], [7.242, 6.265, 3.468], [8.83, 0.634, 0.108], [4.767, 3.297, 1.676], [5.27, 3.573, 0.364], [4.133, 0.252, 4.221], [4.634, 8.401, 4.753], [9.077, 3.271, 2.739], [3.203, 3.758, 3.585], [9.16, 7.779, 2.823], [0.183, 2.632, 5.322], [8.508, 2.736, 4.03], [5.353, 8.352, 2.606], [7.3, 0.827, 2.904], [5.309, 2.571, 4.168], [2.825, 6.265, 5.867], [1.951, 4.319, 7.71], [3.51, 3.623, 2.047], [6.302, 0.857, 6.465], [0.531, 4.257, 8.354], [2.323, 3.341, 6.541], [8.273, 1.259, 3.756]], "H": [[8.904, 0.171, 6.77], [7.974, 0.217, 0.646], [1.128, 9.098, 8.152], [1.112, 1.833, 7.439], [1.874, 1.87, 2.352], [5.888, 1.75, 4.549], [4.434, 1.121, 2.273], [9.03, 6.761, 5.21], [1.584, 6.015, 4.055], [3.726, 8.161, 0.033], [4.854, 5.521, 5.775], [1.425, 5.852, 9.234], [3.238, 7.746, 1.901], [5.409, 5.787, 7.104], [5.179, 7.698, 8.518], [8.044, 5.717, 1.328], [3.232, 6.358, 2.492], [4.762, 1.115, 0.601], [6.131, 0.675, 8.89], [1.179, 6.45, 7.284], [3.024, 7.697, 7.572], [1.973, 7.463, 0.295], [2.725, 1.611, 9.114], [5.535, 5.773, 0.436], [8.408, 1.181, 8.53], [8.564, 7.926, 6.034]]}}, "structure_relaxed_by_dft": {"cubic_cell_side_angstrom": 9.265, "positions_angstrom": {"C": [[1.199, 8.136, 0.765], [8.633, 3.725, 7.788], [0.961, 4.027, 2.776], [0.385, 8.771, 8.905], [3.884, 5.158, 5.522], [7.174, 1.952, 6.323], [2.348, 6.711, 4.456], [1.449, 1.268, 1.605], [5.617, 6.359, 1.331], [8.03, 5.185, 4.224], [4.749, 8.287, 0.072], [6.631, 3.548, 0.202], [5.871, 6.309, 3.928], [4.853, 7.351, 3.757], [3.971, 2.736, 4.782], [8.426, 2.824, 6.528], [4.306, 0.949, 7.851], [2.174, 0.917, 5.798], [0.753, 5.006, 5.746], [6.68, 1.931, 2.103], [3.796, 3.691, 6.063], [7.12, 3.357, 5.935], [3.209, 7.727, 6.518], [3.706, 1.25, 5.228], [4.637, 8.334, 6.222], [7.712, 7.621, 3.143], [3.023, 4.251, 8.857], [8.324, 8.492, 6.873], [8.228, 6.709, 8.694], [2.148, 1.855, 7.041], [7.192, 4.249, 8.207], [0.15, 0.525, 4.254], [5.305, 7.661, 1.293], [1.791, 3.838, 3.914], [5.404, 4.958, 3.619], [3.966, 5.049, 3.994], [1.715, 8.039, 4.646], [2.191, 8.652, 5.8], [7.212, 5.882, 8.045], [6.224, 6.46, 7.264], [4.744, 0.669, 6.454], [5.963, 7.792, 6.79], [6.883, 8.805, 6.748], [3.541, 6.434, 3.539], [1.385, 4.5, 1.44], [3.02, 8.774, 2.145], [0.619, 5.186, 0.319], [3.103, 1.457, 8.095], [6.098, 3.698, 3.823], [9.014, 5.66, 5.071], [0.904, 1.326, 5.076], [1.915, 9.224, 1.519], [6.238, 3.811, 7.052], [4.869, 3.707, 7.202], [0.253, 1.644, 1.043], [5.627, 2.717, 2.691], [2.652, 4.179, 1.031], [8.807, 6.204, 0.744], [4.203, 0.164, 2.745], [5.133, 0.459, 9.004], [0.261, 7.3, 1.582], [1.268, 3.672, 5.366], [6.838, 8.676, 2.896], [0.657, 8.532, 3.819], [8.733, 2.724, 1.46], [6.091, 5.727, 2.531], [8.696, 7.875, 8.185], [1.676, 5.65, 6.725], [4.343, 3.931, 8.557], [7.325, 2.702, 1.101], [7.419, 3.767, 4.456], [7.24, 6.259, 3.496], [8.821, 0.688, 0.127], [4.752, 3.292, 1.68], [5.239, 3.58, 0.367], [4.157, 0.246, 4.233], [4.644, 8.39, 4.76], [9.035, 3.359, 2.758], [3.209, 3.766, 3.599], [9.159, 7.767, 2.819], [0.183, 2.637, 5.318], [8.497, 2.742, 4.041], [5.332, 8.347, 2.601], [7.308, 0.818, 2.877], [5.295, 2.546, 4.149], [2.837, 6.274, 5.877], [1.94, 4.335, 7.694], [3.5, 3.639, 2.061], [6.366, 0.838, 6.431], [0.504, 4.252, 8.329], [2.324, 3.334, 6.548], [8.28, 1.254, 3.731]], "H": [[8.915, 0.129, 6.73], [7.955, 0.272, 0.655], [1.12, 9.123, 8.169], [1.148, 1.819, 7.484], [1.96, 1.913, 2.303], [5.879, 1.724, 4.523], [4.367, 1.118, 2.273], [9.058, 6.736, 5.141], [1.607, 6.033, 4.054], [3.662, 8.277, 0.124], [4.856, 5.531, 5.787], [1.389, 5.87, 9.214], [3.146, 7.728, 1.996], [5.394, 5.803, 7.121], [4.992, 7.621, 8.524], [8.034, 5.716, 1.334], [3.26, 6.335, 2.494], [4.915, 1.105, 0.587], [6.202, 0.546, 8.824], [1.169, 6.443, 7.278], [3.025, 7.696, 7.596], [1.964, 7.508, 0.278], [2.79, 1.599, 9.121], [5.506, 5.761, 0.443], [8.407, 1.234, 8.539], [8.588, 7.837, 6.049]]}}, "run_times": ["melt and quenches on learned NEPs in LAMMPS, and an anneal on PET-MAD-S 1.6, 6 runs (118 to 119 atoms): 8,725 to 8,831 s each on 4 vCPUs (AMD EPYC).", "r²SCAN+rVV10 relaxation in VASP, 6 runs (118 to 119 atoms): 269 to 515 s each on 16 vCPUs (AMD EPYC, Intel Xeon).", "r²SCAN response to a field in VASP, with no result, 2 runs: 39 to 5,565 s each on 16 vCPUs (AMD EPYC, Intel Xeon).", "r²SCAN+rVV10 elastic constants in VASP, 6 runs (118 to 119 atoms): 568 to 1,005 s each on 16 vCPUs (AMD EPYC, Intel Xeon).", "HSE06 levels in VASP, 4 runs (118 atoms): 60 to 506 s each on 16 vCPUs (AMD EPYC).", "r²SCAN optical spectrum in VASP, 4 runs (118 atoms): 267 to 512 s each on 16 vCPUs (AMD EPYC).", "r²SCAN response to a field in VASP, 2 runs (118 atoms): 1,369 to 1,785 s each on 16 vCPUs (AMD EPYC, Intel Xeon).", "r²SCAN+rVV10 force constants in VASP (118 atoms): 422 s on 16 vCPUs (Intel Xeon).", "a step, with no result: 9,843 s on 16 vCPUs (AMD EPYC)."]}